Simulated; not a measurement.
{"formula": "NaLaNb4O12", "space_group": "I4/mmm", "property": "refractive index and optical absorption", "method": {"name": "r²SCAN by independent particles, moved to HSE06's gap, without excitons, local fields, phonons or spin–orbit coupling", "program": "dft", "known_error": "In our tests on 54 crystals with direct gaps over 1.2 eV, it missed the refractive index measured below the gap by 3% on average, while Abbe numbers were about a quarter too high, and absorption near the edge was often only half the measured."}, "notes": ["r²SCAN misplaces the f levels of La, so the transitions from or to them are unreliable.", "The onsets share the error of HSE06's gap. In our tests on 25 oxides of early transition metals to which it gave 2 to 4 eV, HSE06 missed the measured gap, mostly an edge of absorption, by 0.4 eV on average, and was usually too wide.", "Coordinates of k are in the reciprocal axes of the conventional cell.", "The remaining notes are on the crystal's structure and ground state.", "The gap in r²SCAN is typically 20 to 30% too narrow, by our tests."], "structure": {"cell": {"a": 5.545, "c": 15.885}, "sites": [["Na", "2a", 0, 0, 0], ["La", "2b", 0, 0, 0.5], ["Nb", "8g", 0, 0.5, 0.1296], ["O", "4c", 0, 0.5, 0], ["O", "4d", 0, 0.5, 0.25], ["O", "16m", 0.2444, 0.2444, 0.3849]], "relaxed_in": "r²SCAN", "starting_structure": "a calculated one from the Materials Project"}, "values": {"refractive_index_at_long_wavelengths": 2.22, "electronic_permittivity": 4.94, "refractive_index_at_589_nm": 2.31, "birefringence_at_long_wavelengths": 0.003, "birefringence_at_589_nm": 0.001, "abbe_number": 18, "onset_of_direct_absorption_at_1_per_μm_eV": 3.55, "onset_above_band_gap_eV": 0.72, "onset_of_direct_absorption_at_10_per_μm_eV": 4.26, "direct_absorption_at_589_nm_per_μm": 0, "efficiency_of_an_ideal_solar_cell_0.5_μm_thick_by_direct_absorption_percent": 1.1}, "ground_state": {"method": "r²SCAN", "program": "dft", "energy_above_hull_meV_per_atom": 35, "magnetic_order": "none"}, "notes_on_the_results": {"notes": ["Every transition is moved up by 0.92 eV, which makes the least direct gap 2.91 eV, as in HSE06. The band gap in HSE06 is 2.83 eV, and without phonons nothing is absorbed between the two. The calculated cell is nearly 4 copies of a smaller one, whose bands it folds together, so the least direct gap here may be an indirect gap of that smaller cell.", "The transition across r²SCAN's least direct gap, at the zone-boundary point k = (0, 0, 1) in this cell's folded zone, is weak: its Kane energy 2|p|²/m is 0.02 eV, as a mean over polarisations (0.03 across c and 0.00 along c). That is summed over the 2 transitions within about 0.03 eV of the lowest. The first transition at that point whose mean Kane energy is 1 eV or more lies 1.17 eV higher.", "Direct absorption that is under 1 per μm, but can still matter in a thick piece, begins at the least direct gap of 2.91 eV.", "Some polarisation reaches 1 per μm at 3.53 eV, and at 3.79 eV all of them do, a spread of 0.26 eV. By axis, it is first reached at 3.53 eV across c and 3.79 eV along c. In between, the strongest absorption falls back to 1.4 per μm, at 3.78 eV.", "Up to 10 eV, the mean ε₂, smoothed by 0.1 eV, has a peak of 8.7 at 6.4 eV.", "Sunlight (AM1.5G) offers 2.9 mA/cm² above the band gap of 2.83 eV, of which a film 500 nm thick on a mirror, with no reflection at its front, absorbs 0.5 by direct transitions. With only the radiative loss of a perfect absorber with that gap, a film's efficiency would be 1.1%."]}, "run_times": {"this_property": ["HSE06 single point with band energies (18 atoms, 32 k-points, bands at 3 k-points): 11 s on 16 vCPUs (AMD EPYC).", "r²SCAN single point with independent-particle optics (18 atoms, 75 k-points, 158 bands, k·p interpolation between the k-points): 80 s on 4 vCPUs (Intel Xeon).", "r²SCAN single point with independent-particle optics (18 atoms, 75 k-points, 1 k-point for the optics, 58 empty bands): 9 s on 4 vCPUs (AMD EPYC).", "Together these used 8.9 vCPU-minutes."]}}